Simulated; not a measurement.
{"formula": "CaSi2O5", "space_group": "P-1", "property": "point defect", "of": {"defect": "Al on Si's site", "site": ["Si", "1a", 0, 0, 0]}, "method": {"name": "HSE06 supercell at one k-point, with the atoms held where r²SCAN left them after a search in PBEsol, and corrected for its size", "program": "VASP 6.6.1, with our DFT code for the band gap and the permittivities, and pydefect 0.10.1 for the correction", "known_error": "Only two deep acceptors' levels were checked, which were 0.06 and 0.13 eV deeper than measured; it binds localised holes less deeply than our study in r²SCAN, by up to 2 eV in the widest gaps."}, "notes": ["Only the nearest neighbours are listed, so longer bonds may be left out.", "The remaining notes are on the crystal's structure and ground state.", "The measured crystal that matches it was made under high pressure, and may be only metastable at normal pressure.", "The gap in r²SCAN is typically 20 to 30% too narrow, by our tests."], "caution": "Some of these results are doubtful; see the notes after them.", "structure": {"cell": {"a": 6.52, "b": 7.243, "c": 7.55, "alpha": 69.52, "beta": 81.62, "gamma": 84.79}, "sites": [["Ca", "2i", 0.113, 0.5291, 0.2134], ["Ca", "2i", 0.318, 0.9587, 0.3202], ["Si", "1a", 0, 0, 0], ["Si", "1h", 0.5, 0.5, 0.5], ["Si", "2i", 0.1581, 0.1841, 0.5785], ["Si", "2i", 0.3, 0.7468, 0.778], ["Si", "2i", 0.3739, 0.3015, 0.93], ["O", "2i", 0.025, 0.8477, 0.2417], ["O", "2i", 0.0696, 0.199, 0.387], ["O", "2i", 0.1204, 0.8054, 0.9339], ["O", "2i", 0.2167, 0.496, 0.9002], ["O", "2i", 0.2496, 0.3998, 0.5386], ["O", "2i", 0.2537, 0.1002, 0.9853], ["O", "2i", 0.3263, 0.9985, 0.6338], ["O", "2i", 0.3846, 0.6893, 0.5809], ["O", "2i", 0.4499, 0.6573, 0.2554], ["O", "2i", 0.4779, 0.2761, 0.1231]], "relaxed_in": "r²SCAN", "starting_structure": "a measured one from the Crystallography Open Database"}, "values": {"host_band_gap_eV": 6.94, "stable_charges": [0, -1], "further_charges_may_be_stable": true, "transition_levels": [{"charges": "0/-1", "above_valence_band_eV": 0.8, "below_conduction_band_eV": 6.13}]}, "ground_state": {"method": "r²SCAN", "program": "our DFT code", "energy_above_hull_meV_per_atom": 62, "magnetic_order": "none"}, "notes_on_the_results": {"notes": ["Charges from +1 to −1 were calculated, in a supercell of 128 atoms whose images lie 10.4 Å apart. There, at one mean-value k-point, away from Γ, VASP relaxed twelve defect structures with PBEsol, and then, with r²SCAN, the best at each charge that the defect held. A relaxation stops, often at its first step in the second functional, once it is predicted to gain under 4 meV more in the first or 8 meV in the second, and that gain is counted. One that runs out of steps may have up to 50 meV left. The size correction (after Kumagai and Oba) uses a static permittivity of 8.5 to 10.2 by axis. Of three sites it is on the one that is lowest at a charge of −1, by 0.03 and 0.51 eV in PBEsol. Its other charges were started only there, and on another site its levels may differ. Of the five sites that Si has, only three were calculated.", "VASP then ran HSE06 on two of the defect's structures and on the perfect cell, with the atoms held. Those are the states that were stable in r²SCAN or might become so, and the hybrid hasn't tested any other charge. The valence-band top is the perfect cell's highest level, moved by r²SCAN's step from its k-point to the true top, and the gap of 6.9 eV is HSE06's by our DFT code.", "As the Fermi level rises through the gap, the defect's charge goes from 0 to −1. (0/−1) lies 0.80 eV above the valence-band top and 6.13 eV below the conduction-band bottom. No positive state was found to be stable in the gap (but no starting structure put a second hole into the first one's distortion).", "Counting from the valence-band top, the study from r²SCAN's energies, in the same gap, has (0/−1) at 1.62 eV. That study's energy at a charge of 0 isn't plain r²SCAN's, whose self-interaction tends to spread a carrier. The trapped hole's energy is taken from its orbital, as calculated in the same structure without that carrier.", "At a charge of −1, it has 6 O at 1.81 to 1.94 Å, where Si had 6 O at 1.74 to 1.84 Å. At a charge of 0, with one unpaired electron and 70% of the atoms' spin on one O, it has 6 O at 1.76 to 1.92 Å, where Si had 6 O at 1.74 to 1.84 Å.", "With self-interaction taken out, the study in r²SCAN traps a hole 1.62 eV from the valence-band top, at a charge of 0. Methods can differ by half an eV or more on such a carrier, even on one structure.", "HSE06 often makes so wide a gap too narrow, by a few tenths of an eV or, in the widest, by over 2 eV, so levels may lie further from one edge or both than is given, and one just inside the true gap may be missed.", "Another form of this crystal is 1 meV per atom lower, so this one may be unstable to a distortion that this supercell can't hold."]}, "run_times": {"this_property": ["Our DFT code, r²SCAN single point (32 atoms, 36 k-points): 7 s on 16 vCPUs (AMD EPYC).", "Our DFT code, HSE06 single point with band energies (32 atoms, 18 k-points, bands at 2 k-points): 1.8 min on 16 vCPUs (AMD EPYC).", "Our DFT code, r²SCAN single point with band energies (32 atoms, 60 k-points, bands at 4 k-points): 11 s on 16 vCPUs (AMD EPYC).", "Our DFT code, r²SCAN DFPT Γ-point phonons, permittivity and Born charges with their ground state (32 atoms, 36 k-points, further k-points of its own for the field's response): 86 s on 16 vCPUs (AMD EPYC).", "pydefect, finite-size charge corrections, 21 runs: 2 to 4 s each on 4 vCPUs, summing to 54 s.", "Its runs, timed or not, include those on the perfect crystal, and the semilocal search for the defect's structures."]}}